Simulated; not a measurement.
{"material": "Pt₃Sn(111) on SrHfO₃(001) (orthorhombic perovskite structure)", "family": "metal films on oxides and halides", "design": {"metal": "Pt3Sn(111)", "substrate": "SrHfO3(001)"}, "interface": "Pt₃Sn(111) on SrHfO₃(001) (orthorhombic perovskite structure)", "metal_structure": "L1₂", "model": "A clean film on a clean face, at 0 K. It is strained to a common cell with at least six of its atoms to a layer, and never to a smaller one or a multiple of that, even where the two lattices match, so it usually meets the face at many different sites. The work of adhesion is the work to part them, or twice the metal's surface energy if that is less. The contact angle follows from it by the Young–Dupré equation.", "method": "r²SCAN+rVV10 with PAW at 450 eV, in the DFT code. The learned potential PET-MAD searched for the face's reconstruction and the film's placing, and DFT relaxed the lowest that it found, with the ceramic's lower half held and the film's outer layers rigid. There is no dipole correction. Each material's crystal and surface energy, and an insulator's band edges, were calculated once beforehand, and aren't among this design's timed runs.", "check_against_measurements": {"summary": "The work of adhesion was compared with published wetting, mostly read at second hand (Harding 1970, Ogino 1973, Li 1992, Gladkikh 2015, and others). Nearly all is of liquid drops, whose works were divided by 0.78, the median ratio of the liquids' measured tensions to the calculated surface energies. On 46 pairs, changes were 0.73 J/m² off, against 0.84 for predicting none, but changes of substrate alone were no better than predicting none, and Fe, Co and Ni on silica came out about 1 J/m² too low. So the least change is supported only for a change of metal. A single contact angle, fitted to all pairs, does better, at 0.60. Pairs that reacted in the laboratory were left out, though some are allowed here, such as Ti on MgO. The angle was not scored, and the height and the barrier are unchecked. Three pairs that were found later, on Y₂O₃ and BaTiO₃, were missed by 0.4 to 0.6 J/m², and leave those figures nearly as they are. Only 16 of the listed crystals were compared, so the rest are unchecked, as are films of Sb, Bi and compounds.", "properties": {"work of adhesion": {"bar": "missed, with an error in a change of 0.73 J/m² where at most 0.45 was allowed, and 73% of signs right where 80% were needed", "least_change_taken_as_resolved": "0.8 J/m²"}}, "failed": {"a work of adhesion's change between two substrates": "an error in a change of 0.68 J/m², against a bar of 0.45 and 0.60 for predicting no change"}}, "warnings": ["The film is perfectly ordered, and none of its elements is let gather at a face. Its contact angle is only formal."], "caution": "Some of these results are doubtful; see the notes after them.", "work_of_adhesion_J_per_m2": 1.23, "work_to_part_J_per_m2": 1.23, "work_to_part_before_sides_relax_J_per_m2": 1.75, "work_to_part_by_PET_MAD_J_per_m2": 0.75, "given_back_as_sides_relax_J_per_m2": {"film": 0.22, "ceramic": 0.3}, "contact_angle_degrees": 106, "metal_surface_energy_J_per_m2": 1.71, "ceramic_surface_energy_mean_of_both_faces_J_per_m2": 1.63, "first_layer_above_highest_ceramic_atom_angstrom": 2.06, "first_layer_to_nearest_ceramic_atom": {"Pt–O": {"least_angstrom": 2.08, "mean_angstrom": 3.02, "film_atoms": 15, "film_atoms_near_the_least": 4, "near_means_within_angstrom": 0.35}, "Pt–Sr": {"least_angstrom": 3.16, "mean_angstrom": 3.64, "film_atoms": 15, "film_atoms_near_the_least": 7, "near_means_within_angstrom": 0.35}, "Pt–Hf": {"least_angstrom": 2.91, "mean_angstrom": 3.64, "film_atoms": 15, "film_atoms_near_the_least": 3, "near_means_within_angstrom": 0.35}, "Sn–O": {"least_angstrom": 2.04, "mean_angstrom": 2.75, "film_atoms": 5, "film_atoms_near_the_least": 2, "near_means_within_angstrom": 0.35}, "Sn–Sr": {"least_angstrom": 3.39, "mean_angstrom": 3.62, "film_atoms": 5, "film_atoms_near_the_least": 4, "near_means_within_angstrom": 0.35}, "Sn–Hf": {"least_angstrom": 3.37, "mean_angstrom": 3.68, "film_atoms": 5, "film_atoms_near_the_least": 4, "near_means_within_angstrom": 0.35}}, "in_the_top_angstrom_of_a_cell_of_the_bare_face": "4 O, 2 Sr and 2 Hf", "area_angstrom2": 141.2, "film_principal_strains": [0.0689, -0.0515], "angle_as_laid_between_film_shortest_in_plane_bond_and_face_shortest_repeat_degrees": 0.0, "k_mesh": [5, 1, 1], "electron_barrier_with_HSE06_edges_eV": 2.73, "ceramic_HSE06_gap_on_its_mesh_eV": 5.88, "barrier_range_over_the_middle_atoms_eV": 0.48, "barrier_definition": "The bulk's HSE06 conduction edge, lined up on the electrostatic potential at the slab's middle atoms, less the slab's r²SCAN+rVV10 Fermi level. The range is the span of those atoms' line-ups. That span is between single sites of a thin, relaxed slab, and isn't the mean's error. In 173 test designs the innermost atoms alone moved the mean by at most about 0.25 eV.", "bulk_HSE06_and_r2SCAN_edges_seconds_on_16_CPUs": 79, "crystals": ["SrHfO₃ is indexed in Pnma, with a = 5.781 Å, b = 8.139 Å, c = 5.754 Å, as DFT relaxed it. It started from the Materials Project's entry mp-3378, which PET-MAD relaxed first.", "Pt₃Sn is indexed in Pm-3m, with a = 4.010 Å, as DFT relaxed it. It started from the Crystallography Open Database's entry 1523555, which PET-MAD relaxed first."], "structure_relaxed_by_PET_MAD": {"cell_angstrom": [[5.781, 0.0, 0.0], [0.0, 24.418, 0.0], [0.0, 0.0, 30.632]], "elements": ["O", "O", "O", "O", "O", "O", "O", "O", "O", "Sr", "Sr", "Sr", "Hf", "Hf", "Hf", "Hf", "Hf", "Hf", "Sr", "Sr", "Sr", "O", "O", "O", "O", "O", "O", "O", "O", "O", "O", "O", "O", "O", "O", "O", "O", "O", "O", "Sr", "Sr", "Sr", "Hf", "Hf", "Hf", "Hf", "Hf", "Hf", "Sr", "Sr", "Sr", "O", "O", "O", "O", "O", "O", "O", "O", "O", "O", "O", "O", "O", "O", "O", "O", "O", "O", "Sr", "Sr", "Sr", "Hf", "Hf", "Hf", "Hf", "Hf", "Hf", "Sr", "Sr", "Sr", "O", "O", "O", "O", "O", "O", "O", "O", "O", "O", "O", "O", "O", "O", "O", "O", "O", "O", "Sr", "Sr", "Sr", "Hf", "Hf", "Hf", "Hf", "Hf", "Hf", "Sr", "Sr", "Sr", "O", "O", "O", "O", "O", "O", "O", "O", "O", "Pt", "Pt", "Pt", "Pt", "Pt", "Pt", "Pt", "Pt", "Pt", "Pt", "Pt", "Pt", "Pt", "Pt", "Pt", "Sn", "Sn", "Sn", "Sn", "Sn", "Pt", "Pt", "Pt", "Pt", "Pt", "Pt", "Pt", "Pt", "Pt", "Pt", "Pt", "Pt", "Pt", "Pt", "Pt", "Sn", "Sn", "Sn", "Sn", "Sn", "Pt", "Pt", "Pt", "Pt", "Pt", "Pt", "Pt", "Pt", "Pt", "Pt", "Pt", "Pt", "Pt", "Pt", "Pt", "Sn", "Sn", "Sn", "Sn", "Sn", "Pt", "Pt", "Pt", "Pt", "Pt", "Pt", "Pt", "Pt", "Pt", "Pt", "Pt", "Pt", "Pt", "Pt", "Pt", "Sn", "Sn", "Sn", "Sn", "Sn"], "positions_angstrom": [[3.882, 8.093, 5.5], [3.882, 16.233, 5.5], [3.882, 24.372, 5.5], [3.882, 4.115, 5.5], [3.882, 12.255, 5.5], [3.882, 20.394, 5.5], [0.201, 2.034, 6.038], [0.201, 10.174, 6.038], [0.201, 18.313, 6.038], [2.731, 6.104, 6.349], [2.731, 14.244, 6.349], [2.731, 22.383, 6.349], [5.54, 0.048, 6.476], [5.54, 8.187, 6.476], [5.54, 16.326, 6.476], [5.539, 4.021, 6.476], [5.539, 12.161, 6.476], [5.539, 20.3, 6.476], [2.749, 2.035, 6.189], [2.749, 10.174, 6.189], [2.749, 18.313, 6.189], [0.145, 6.104, 6.472], [0.145, 14.243, 6.472], [0.145, 22.383, 6.472], [1.655, 3.899, 7.608], [1.655, 12.039, 7.608], [1.655, 20.178, 7.608], [1.655, 0.17, 7.608], [1.655, 8.309, 7.608], [1.655, 16.448, 7.608], [4.643, 0.25, 8.194], [4.643, 8.389, 8.194], [4.643, 16.528, 8.194], [4.643, 3.819, 8.194], [4.643, 11.958, 8.194], [4.643, 20.098, 8.194], [3.046, 6.104, 8.876], [3.046, 14.244, 8.876], [3.046, 22.383, 8.876], [0.161, 2.034, 9.342], [0.161, 10.174, 9.342], [0.161, 18.313, 9.342], [2.835, 24.402, 9.261], [2.835, 8.123, 9.261], [2.835, 16.262, 9.261], [2.835, 4.086, 9.261], [2.835, 12.225, 9.261], [2.835, 20.364, 9.261], [5.63, 6.104, 9.324], [5.63, 14.243, 9.324], [5.63, 22.383, 9.324], [2.79, 2.035, 9.632], [2.79, 10.174, 9.632], [2.79, 18.313, 9.632], [1.257, 4.371, 10.546], [1.257, 12.51, 10.546], [1.257, 20.65, 10.546], [1.257, 7.838, 10.546], [1.257, 15.977, 10.546], [1.257, 24.116, 10.546], [4.134, 7.874, 10.935], [4.131, 15.994, 10.963], [4.146, 24.141, 10.96], [4.146, 4.334, 10.942], [4.137, 12.497, 10.956], [4.138, 20.618, 10.947], [5.71, 2.026, 11.849], [5.687, 10.184, 11.902], [5.686, 18.308, 11.911], [2.741, 6.107, 12.144], [2.771, 14.228, 12.259], [2.732, 22.377, 12.145], [5.755, 24.401, 12.218], [5.73, 8.109, 12.186], [5.741, 16.242, 12.213], [5.77, 4.073, 12.2], [5.749, 12.246, 12.212], [5.726, 20.383, 12.211], [3.037, 2.048, 12.142], [3.005, 10.192, 12.205], [2.996, 18.284, 12.178], [0.124, 6.106, 12.529], [0.171, 14.242, 12.582], [0.137, 22.384, 12.578], [1.797, 3.884, 13.238], [1.683, 11.954, 13.423], [1.738, 20.135, 13.307], [1.805, 0.176, 13.259], [1.67, 8.411, 13.396], [1.696, 16.503, 13.397], [4.631, 0.144, 13.934], [4.518, 8.274, 13.836], [4.524, 16.346, 13.878], [4.603, 3.905, 13.87], [4.5, 12.108, 13.863], [4.562, 20.243, 13.888], [2.975, 6.115, 14.71], [2.918, 14.245, 14.936], [2.981, 22.379, 14.814], [5.58, 2.063, 15.391], [5.75, 10.171, 14.949], [5.644, 18.27, 15.107], [2.784, 0.034, 14.956], [2.745, 8.129, 15.061], [2.748, 16.32, 15.091], [2.811, 4.051, 14.953], [2.771, 12.157, 15.149], [2.725, 20.33, 14.995], [5.534, 6.138, 15.043], [5.611, 14.236, 15.161], [5.566, 22.385, 15.187], [3.003, 2.039, 15.144], [3.074, 10.138, 15.244], [3.083, 18.334, 15.172], [1.002, 4.18, 15.852], [0.943, 12.178, 15.997], [0.98, 20.294, 15.986], [0.978, 8.019, 16.016], [0.988, 16.327, 16.069], [1.049, 24.402, 15.977], [5.818, 22.155, 18.378], [9.467, 16.761, 18.025], [6.544, 36.404, 18.062], [9.813, 31.668, 18.055], [8.38, 26.797, 18.465], [9.816, 24.331, 18.102], [6.865, 19.667, 17.972], [5.254, 38.912, 18.315], [8.381, 34.184, 18.212], [4.002, 29.028, 17.648], [8.807, 21.785, 18.121], [6.602, 16.899, 18.085], [9.543, 36.672, 17.965], [7.049, 31.747, 17.991], [5.425, 26.83, 18.504], [7.053, 24.454, 18.039], [9.969, 19.401, 18.205], [8.061, 38.873, 18.264], [5.338, 34.006, 18.3], [7.007, 29.095, 17.827], [8.289, 23.348, 20.507], [6.093, 18.508, 20.352], [9.521, 38.062, 20.576], [6.909, 33.268, 20.486], [4.062, 28.571, 20.397], [6.795, 25.751, 20.569], [10.133, 20.93, 20.54], [7.752, 16.05, 20.539], [5.31, 35.61, 20.498], [8.243, 30.852, 20.3], [5.37, 23.452, 20.63], [8.955, 18.457, 20.485], [6.651, 37.962, 20.514], [9.79, 33.13, 20.56], [7.005, 28.458, 20.45], [9.657, 25.8, 20.562], [7.296, 20.894, 20.433], [4.897, 16.123, 20.476], [8.232, 35.673, 20.413], [5.505, 30.849, 20.34], [5.141, 25.006, 22.817], [8.61, 20.123, 22.817], [6.298, 39.657, 22.817], [9.766, 34.773, 22.817], [7.454, 29.89, 22.817], [6.876, 22.564, 22.817], [10.344, 17.681, 22.817], [8.032, 37.215, 22.817], [5.72, 32.332, 22.817], [9.188, 27.448, 22.817], [8.032, 25.006, 22.817], [5.72, 20.123, 22.817], [9.188, 39.657, 22.817], [6.876, 34.773, 22.817], [10.344, 29.89, 22.817], [9.766, 22.564, 22.817], [7.454, 17.681, 22.817], [5.142, 37.215, 22.817], [8.61, 32.332, 22.817], [6.298, 27.448, 22.817], [5.527, 21.75, 25.132], [8.995, 16.867, 25.132], [6.683, 36.401, 25.132], [10.152, 31.518, 25.132], [7.839, 26.634, 25.132], [9.574, 24.192, 25.132], [7.261, 19.309, 25.132], [4.949, 38.843, 25.132], [8.417, 33.959, 25.132], [6.105, 29.076, 25.132], [8.417, 21.75, 25.132], [6.105, 16.867, 25.132], [9.574, 36.401, 25.132], [7.261, 31.518, 25.132], [4.949, 26.634, 25.132], [6.683, 24.192, 25.132], [10.152, 19.309, 25.132], [7.839, 38.843, 25.132], [5.527, 33.959, 25.132], [8.995, 29.076, 25.132]]}, "structure_relaxed_by_DFT": {"cell_angstrom": [[5.781, 0.0, 0.0], [0.0, 24.418, 0.0], [0.0, 0.0, 30.632]], "elements": ["O", "O", "O", "O", "O", "O", "O", "O", "O", "Sr", "Sr", "Sr", "Hf", "Hf", "Hf", "Hf", "Hf", "Hf", "Sr", "Sr", "Sr", "O", "O", "O", "O", "O", "O", "O", "O", "O", "O", "O", "O", "O", "O", "O", "O", "O", "O", "Sr", "Sr", "Sr", "Hf", "Hf", "Hf", "Hf", "Hf", "Hf", "Sr", "Sr", "Sr", "O", "O", "O", "O", "O", "O", "O", "O", "O", "O", "O", "O", "O", "O", "O", "O", "O", "O", "Sr", "Sr", "Sr", "Hf", "Hf", "Hf", "Hf", "Hf", "Hf", "Sr", "Sr", "Sr", "O", "O", "O", "O", "O", "O", "O", "O", "O", "O", "O", "O", "O", "O", "O", "O", "O", "O", "Sr", "Sr", "Sr", "Hf", "Hf", "Hf", "Hf", "Hf", "Hf", "Sr", "Sr", "Sr", "O", "O", "O", "O", "O", "O", "O", "O", "O", "Pt", "Pt", "Pt", "Pt", "Pt", "Pt", "Pt", "Pt", "Pt", "Pt", "Pt", "Pt", "Pt", "Pt", "Pt", "Sn", "Sn", "Sn", "Sn", "Sn", "Pt", "Pt", "Pt", "Pt", "Pt", "Pt", "Pt", "Pt", "Pt", "Pt", "Pt", "Pt", "Pt", "Pt", "Pt", "Sn", "Sn", "Sn", "Sn", "Sn", "Pt", "Pt", "Pt", "Pt", "Pt", "Pt", "Pt", "Pt", "Pt", "Pt", "Pt", "Pt", "Pt", "Pt", "Pt", "Sn", "Sn", "Sn", "Sn", "Sn", "Pt", "Pt", "Pt", "Pt", "Pt", "Pt", "Pt", "Pt", "Pt", "Pt", "Pt", "Pt", "Pt", "Pt", "Pt", "Sn", "Sn", "Sn", "Sn", "Sn"], "positions_angstrom": [[3.882, 8.093, 5.5], [3.882, 16.233, 5.5], [3.882, 24.372, 5.5], [3.882, 4.115, 5.5], [3.882, 12.255, 5.5], [3.882, 20.394, 5.5], [0.201, 2.034, 6.038], [0.201, 10.174, 6.038], [0.201, 18.313, 6.038], [2.731, 6.104, 6.349], [2.731, 14.244, 6.349], [2.731, 22.383, 6.349], [5.54, 0.048, 6.476], [5.54, 8.187, 6.476], [5.54, 16.326, 6.476], [5.539, 4.021, 6.476], [5.539, 12.161, 6.476], [5.539, 20.3, 6.476], [2.749, 2.035, 6.189], [2.749, 10.174, 6.189], [2.749, 18.313, 6.189], [0.145, 6.104, 6.472], [0.145, 14.243, 6.472], [0.145, 22.383, 6.472], [1.655, 3.899, 7.608], [1.655, 12.039, 7.608], [1.655, 20.178, 7.608], [1.655, 0.17, 7.608], [1.655, 8.309, 7.608], [1.655, 16.448, 7.608], [4.643, 0.25, 8.194], [4.643, 8.389, 8.194], [4.643, 16.528, 8.194], [4.643, 3.819, 8.194], [4.643, 11.958, 8.194], [4.643, 20.098, 8.194], [3.046, 6.104, 8.876], [3.046, 14.244, 8.876], [3.046, 22.383, 8.876], [0.161, 2.034, 9.342], [0.161, 10.174, 9.342], [0.161, 18.313, 9.342], [2.835, 24.402, 9.261], [2.835, 8.123, 9.261], [2.835, 16.262, 9.261], [2.835, 4.086, 9.261], [2.835, 12.225, 9.261], [2.835, 20.364, 9.261], [5.63, 6.104, 9.324], [5.63, 14.243, 9.324], [5.63, 22.383, 9.324], [2.79, 2.035, 9.632], [2.79, 10.174, 9.632], [2.79, 18.313, 9.632], [1.257, 4.371, 10.546], [1.257, 12.51, 10.546], [1.257, 20.65, 10.546], [1.257, 7.838, 10.546], [1.257, 15.977, 10.546], [1.257, 24.116, 10.546], [4.135, 7.88, 10.921], [4.129, 16.009, 10.954], [4.146, 24.143, 10.957], [4.142, 4.321, 10.935], [4.138, 12.508, 10.943], [4.135, 20.618, 10.945], [5.717, 2.023, 11.851], [5.684, 10.191, 11.906], [5.686, 18.318, 11.913], [2.731, 6.115, 12.113], [2.778, 14.219, 12.263], [2.739, 22.384, 12.147], [5.765, 24.405, 12.205], [5.734, 8.114, 12.17], [5.743, 16.244, 12.195], [5.773, 4.08, 12.187], [5.754, 12.253, 12.201], [5.736, 20.388, 12.194], [3.047, 2.055, 12.137], [3.011, 10.211, 12.211], [3.012, 18.283, 12.163], [0.114, 6.106, 12.501], [0.174, 14.257, 12.562], [0.149, 22.386, 12.558], [1.797, 3.878, 13.228], [1.687, 11.986, 13.395], [1.738, 20.131, 13.322], [1.817, 0.17, 13.252], [1.681, 8.404, 13.35], [1.686, 16.546, 13.394], [4.661, 0.131, 13.936], [4.546, 8.267, 13.832], [4.517, 16.349, 13.859], [4.631, 3.915, 13.868], [4.5, 12.15, 13.849], [4.591, 20.272, 13.894], [2.979, 6.117, 14.628], [2.902, 14.269, 14.957], [2.987, 22.39, 14.836], [5.621, 2.088, 15.327], [5.775, 10.175, 14.919], [5.697, 18.285, 15.028], [2.806, 0.056, 14.938], [2.76, 8.128, 15.007], [2.748, 16.339, 15.07], [2.825, 4.075, 14.922], [2.778, 12.16, 15.138], [2.76, 20.341, 14.982], [5.542, 6.146, 15.008], [5.603, 14.247, 15.127], [5.624, 22.39, 15.138], [3.029, 2.052, 15.1], [3.059, 10.144, 15.14], [3.134, 18.35, 15.186], [1.032, 4.201, 15.839], [0.93, 12.188, 15.934], [1.031, 20.286, 16.011], [0.986, 8.023, 15.948], [0.976, 16.337, 16.029], [1.072, 24.428, 15.962], [5.813, 22.118, 18.311], [9.376, 16.756, 18.086], [6.473, 36.426, 17.99], [9.662, 31.701, 17.953], [8.37, 26.808, 18.416], [9.816, 24.385, 18.157], [6.927, 19.61, 17.978], [5.197, 38.904, 18.281], [8.242, 34.217, 18.17], [3.998, 29.072, 17.633], [8.796, 21.794, 18.146], [6.54, 16.896, 18.054], [9.493, 36.635, 17.892], [6.929, 31.782, 17.945], [5.418, 26.827, 18.462], [7.028, 24.43, 18.016], [9.975, 19.391, 18.151], [8.023, 38.838, 18.206], [5.197, 34.033, 18.208], [6.988, 29.122, 17.805], [8.307, 23.31, 20.462], [6.048, 18.465, 20.293], [9.499, 38.006, 20.536], [6.82, 33.267, 20.41], [3.972, 28.605, 20.393], [6.797, 25.698, 20.492], [10.145, 20.88, 20.493], [7.722, 16.025, 20.498], [5.23, 35.604, 20.424], [8.119, 30.849, 20.23], [5.374, 23.404, 20.581], [8.898, 18.443, 20.444], [6.628, 37.92, 20.449], [9.716, 33.114, 20.494], [6.962, 28.428, 20.396], [9.636, 25.821, 20.551], [7.242, 20.881, 20.419], [4.866, 16.069, 20.462], [8.174, 35.637, 20.39], [5.392, 30.839, 20.243], [5.15, 24.98, 22.763], [8.619, 20.096, 22.763], [6.307, 39.63, 22.763], [9.775, 34.747, 22.763], [7.463, 29.863, 22.763], [6.885, 22.538, 22.763], [10.353, 17.654, 22.763], [8.041, 37.188, 22.763], [5.728, 32.305, 22.763], [9.197, 27.421, 22.763], [8.041, 24.98, 22.763], [5.728, 20.096, 22.763], [9.197, 39.63, 22.763], [6.885, 34.747, 22.763], [10.353, 29.863, 22.763], [9.775, 22.538, 22.763], [7.463, 17.654, 22.763], [5.15, 37.188, 22.763], [8.619, 32.305, 22.763], [6.307, 27.421, 22.763], [5.536, 21.724, 25.078], [9.004, 16.84, 25.078], [6.692, 36.375, 25.078], [10.161, 31.491, 25.078], [7.848, 26.608, 25.078], [9.582, 24.166, 25.078], [7.27, 19.282, 25.078], [4.958, 38.816, 25.078], [8.426, 33.933, 25.078], [6.114, 29.049, 25.078], [8.426, 21.724, 25.078], [6.114, 16.84, 25.078], [9.582, 36.375, 25.078], [7.27, 31.491, 25.078], [4.958, 26.608, 25.078], [6.692, 24.166, 25.078], [10.161, 19.282, 25.078], [7.848, 38.816, 25.078], [5.536, 33.933, 25.078], [9.004, 29.049, 25.078]]}, "notes_on_the_results": {"warnings": ["The first layer's atoms have moved sideways against one another by 0.7 Å in rms, so that layer has turned or rearranged under the rest of the film, and the results are for that structure. In PET-MAD this placing takes 0.75 J/m² to part, against a median of 0.73 for all 16."]}, "run_times": ["search of a film's placings with PET-MAD (200 atoms): 216 s on 16 vCPUs (AMD EPYC).", "r²SCAN+rVV10 relaxation of a slab, 5 runs (80 to 200 atoms): 184 to 1,533 s each on 16 vCPUs (AMD EPYC).", "r²SCAN+rVV10 levels of a slab (200 atoms): 289 s on 16 vCPUs (AMD EPYC)."]}